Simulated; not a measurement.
{"formula": "HfZr3O8", "space_group": "P1", "property": "Seebeck coefficient against doping and temperature", "of": {"carriers": "electrons"}, "method": {"name": "Boltzmann equation at a constant relaxation time, on r²SCAN's bands with spin–orbit coupling", "program": "The DFT code and BoltzTraP2 26.3.1"}, "notes": ["BoltzTraP2 interpolated the bands from 421 k-points that symmetry leaves distinct, and misses further points near the edges by about 1 meV.", "Each mass is that of one parabolic band with as many electrons and the same conductivity or Seebeck coefficient.", "The values without an axis are for grains of all orientations side by side. In so low a symmetry the axes are the conductivity's principal ones, which are found anew at each doping and temperature.", "While one sign of carrier conducts, the coefficient depends on how the relaxation time changes with energy, and not on its length. The second set of values has scattering in proportion to the density of states, which in doped crystals missed measurements by more, nearly always falling short, and sometimes had the wrong sign.", "Doping only moves the Fermi level in the static crystal's bands, which is crude at 10²¹ per cm³. Phonon drag and polarons are left out, and whether the crystal can be so doped or so heated isn't calculated.", "The remaining notes are on the crystal's structure and ground state.", "The gap in r²SCAN is typically 20 to 30% too narrow, by our tests."], "caution": "Some of these results are doubtful; see the notes after them.", "structure": {"cell": {"a": 5.062, "b": 5.088, "c": 5.276, "alpha": 89.92, "beta": 89.98, "gamma": 89.85}, "sites": [["Hf", "1a", 0, 0, 0], ["Zr", "1a", 0.0015, 0.4996, 0.5627], ["Zr", "1a", 0.534, 0.9992, 0.501], ["Zr", "1a", 0.5339, 0.4999, 0.0624], ["O", "1a", 0.1996, 0.8585, 0.6688], ["O", "1a", 0.2, 0.3551, 0.8999], ["O", "1a", 0.3337, 0.8597, 0.1672], ["O", "1a", 0.3392, 0.361, 0.4006], ["O", "1a", 0.732, 0.7508, 0.8025], ["O", "1a", 0.7329, 0.2495, 0.7626], ["O", "1a", 0.8059, 0.7519, 0.3005], ["O", "1a", 0.807, 0.2502, 0.261]], "relaxed_in": "r²SCAN", "starting_structure": "an ordered model of a disordered alloy, made by putting other elements into a structure from the Materials Project or the Crystallography Open Database and relaxing it with the learned potential PET-OMat"}, "values": {"net_doping_per_cm3": [1e+18, 1e+19, 1e+20, 1e+21], "seebeck_coefficient_microvolt_per_K": {"300 K": [-699, -502, -309, -141], "600 K": [-800, -601, -404, -214], "900 K": [-845, -647, -448, -253]}, "seebeck_coefficient_with_scattering_by_density_of_states_microvolt_per_K": {"300 K": [-592, -396, -211, -88], "600 K": [-730, -532, -337, -165], "900 K": [-797, -599, -402, -215]}, "seebeck_coefficient_by_axis_microvolt_per_K": {"best conducting": {"300 K": [-698, -500, -307, -143], "600 K": [-803, -605, -408, -219], "900 K": [-848, -650, -451, -256]}, "second": {"300 K": [-692, -494, -305, -153], "600 K": [-814, -616, -418, -226], "900 K": [-858, -660, -462, -265]}, "third": {"300 K": [-712, -514, -317, -120], "600 K": [-770, -571, -374, -182], "900 K": [-813, -615, -417, -222]}}, "conductivity_over_relaxation_time_1e18_per_ohm_m_s": {"300 K": [0.0098, 0.098, 0.96, 8.5], "600 K": [0.0081, 0.081, 0.8, 7.7], "900 K": [0.0072, 0.072, 0.72, 7.0]}, "conductivity_over_relaxation_time_by_axis_1e18_per_ohm_m_s": {"best conducting": {"300 K": [0.014, 0.14, 1.3, 12], "600 K": [0.011, 0.11, 1.1, 11], "900 K": [0.01, 0.1, 1.0, 10]}, "second": {"300 K": [0.0089, 0.089, 0.87, 8.0], "600 K": [0.0078, 0.078, 0.78, 7.7], "900 K": [0.0074, 0.074, 0.74, 7.3]}, "third": {"300 K": [0.007, 0.07, 0.69, 5.9], "600 K": [0.0052, 0.052, 0.51, 4.5], "900 K": [0.004, 0.04, 0.4, 3.7]}}, "fermi_level_above_the_conduction_band_bottom_eV": {"300 K": [-0.14, -0.08, -0.01, 0.07], "600 K": [-0.34, -0.23, -0.1, 0.03], "900 K": [-0.57, -0.4, -0.21, -0.02]}, "conductivity_mass_in_electron_masses": {"300 K": [2.9, 2.9, 2.9, 3.3], "600 K": [3.5, 3.5, 3.5, 3.7], "900 K": [3.9, 3.9, 3.9, 4.0]}, "seebeck_mass_in_electron_masses": {"300 K": [4.9, 4.9, 5.1, 5.6], "600 K": [5.3, 5.4, 5.4, 5.4], "900 K": [5.1, 5.1, 5.1, 5.0]}, "highest_power_factor_over_relaxation_time_1e10_W_per_m_K2_s": {"300 K": 17, "600 K": 35, "900 K": 45}, "doping_at_that_power_factor_per_cm3": {"300 K": 1e+21, "600 K": 1e+21, "900 K": 1e+21}, "seebeck_coefficient_at_that_power_factor_microvolt_per_K": {"300 K": -141, "600 K": -214, "900 K": -253}, "gap_of_these_bands_eV": 4.41}, "ground_state": {"method": "r²SCAN", "program": "dft", "energy_above_hull_meV_per_atom": 18, "magnetic_order": "none"}, "notes_on_the_results": {"notes": ["The bands have a gap of 4.41 eV, against a gap of 4.43 eV without spin–orbit coupling.", "Within 0.3 eV of their bottom, the conduction bands have minima at a point near k = (−0.42, 0.37, 0.28) (2 valleys, with one spin), at a point near k = (−0.47, 0.37, 0.28) (2 valleys, with one spin, 0.03 eV higher), at the zone-boundary point k = (0.5, 0, 0) (one valley, 0.09 eV higher), at a point near k = (−0.36, 0.49, 0.13) (2 valleys, with one spin, 0.14 eV higher) and further off at other points. Here k is in the reciprocal axes of the conventional cell. Valleys with a barrier of under 15 meV between them count as one. Where the coupling parts the spins, a valley that is named for a point may lie beside it.", "The highest power factor is sought among the dopings of 10¹⁷ to 10²¹ per cm³ that give the coefficient the carriers' own sign, and leave the Fermi level within 0.5 eV of the gap. At 300, 600 and 900 K it is still rising at one of those limits."], "on_the_method": {"known_error": "In our only tests with gaps over 1 eV in r²SCAN, on three oxides and TiCoSb, whose gaps reach 2.2 eV, it fell short of all 14 measured coefficients, typically by a third."}}, "run_times": {"this_property": ["r²SCAN+SOC single point with band energies, 3 runs (12 atoms, 72 k-points): from 14 s (bands at 7 k-points) to 67 s (bands at 306 k-points) on 16 vCPUs (AMD EPYC), summing to 2.0 min.", "BoltzTraP2, band interpolation and Boltzmann transport (12 atoms, 26 bands, 421 irreducible k-points): 18 s on 4 vCPUs (AMD EPYC).", "BoltzTraP2, band interpolation and search for valleys (12 atoms, 26 bands, 421 irreducible k-points): 8 s on 4 vCPUs (AMD EPYC).", "Together these used 34 vCPU-minutes."]}}